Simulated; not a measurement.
{"formula": "Dy3CuGeSe7", "space_group": "P6_3", "property": "point defect", "of": {"defect": "Sb on Ge's site"}, "method": {"name": "r²SCAN supercell at one k-point, searched from several starting structures in PBEsol, corrected for its size, and set against HSE06's band edges", "program": "VASP 6.6.1, with our DFT code for the band edges and the permittivity, and pydefect 0.10.1 for the correction"}, "notes": ["Charges from +1 to −1 were calculated, in a supercell of 48 atoms whose images lie 10.2 Å apart. There, at one mean-value k-point, away from Γ, VASP relaxed eleven defect structures with PBEsol, and then, with r²SCAN, the best at each charge that the defect held. A relaxation stops, often at its first step in the second functional, once it is predicted to gain under 4 meV more in the first or 8 meV in the second, and that gain is counted. One that runs out of steps may have up to 50 meV left. The size correction (after Kumagai and Oba) uses a static permittivity of 16.3 to 16.6 by axis.", "Aligned by the mean electrostatic potential, HSE06's valence-band top lies 0.38 eV below r²SCAN's, and its conduction-band bottom 0.18 eV above r²SCAN's, whose gap is 1.48 eV with the supercell's settings. The 4f electrons of Dy are held in the core, so any band edge, level or trapping that they would bring is left out. Unless it is said below, a deep level stays put while those edges move, so its depth changes by that edge's shift.", "The remaining notes are on the crystal's structure and ground state.", "Dy is calculated as trivalent, with its 4f electrons held in the core, so their moment and levels are left out. Its PAW file is pslibrary's, regenerated with an added f projector that was set by agreement with VASP.", "r²SCAN puts Cu's and Ag's filled d levels too high, so such a compound's gap is typically 0.6 to 1.1 eV too narrow, and can close."], "caution": "Some of these results are doubtful; see the notes after them.", "structure": {"cell": {"a": 10.234, "c": 6.168}, "sites": [["Dy", "6c", 0.1411, 0.3574, 0], ["Cu", "2a", 0, 0, 0.4271], ["Ge", "2b", "1/3", "2/3", 0.5832], ["Se", "2b", "1/3", "2/3", 0.2031], ["Se", "6c", 0.0931, 0.5719, 0.746], ["Se", "6c", 0.107, 0.262, 0.4485]], "relaxed_in": "r²SCAN", "starting_structure": "a measured one from the Crystallography Open Database"}, "values": {"host_band_gap_eV": 2.04, "stable_charges": [1, 0, -1], "transition_levels": [{"charges": "+1/0", "above_valence_band_eV": 1.14, "below_conduction_band_eV": 0.89}, {"charges": "0/-1", "above_valence_band_eV": 1.34, "below_conduction_band_eV": 0.69}], "formation_energy_with_fermi_level_at_valence_band_top_eV": {"+1": 0.4, "0": 1.54, "-1": 2.88}, "formation_energy_with_fermi_level_in_mid_gap_eV": 1.41, "growth_for_these_energies": {"favours_the_defect": "most", "chemical_potentials_from_elements_at_0_K_eV": {"Sb": -0.03, "Ge": 0.0}, "in_equilibrium_with": ["the phases into which the crystal would decompose, in its place", "elemental Ge", "solid GeSe₂ from the Materials Project", "solid GeSbSe (structure by analogy)"]}, "unpaired_electrons": {"+1": 0, "0": 1, "-1": 0}, "capture_of_a_carrier": {"charge_before": 0, "captures": "hole", "zero_phonon_line_eV": 1.14, "relaxation_energy_eV": 0.3, "mean_phonon_energy_meV": 18, "huang_rhys_factor": 16.7, "classical_barrier_to_nonradiative_capture_eV": 0.59, "emission_peak_if_radiative_eV": 0.84, "emission_width_at_300_K_eV": 0.3}}, "ground_state": {"method": "r²SCAN", "program": "our DFT code", "energy_above_hull_meV_per_atom": 7, "magnetic_order_without_4f_moments": "none"}, "notes_on_the_results": {"notes": ["At a charge of +1, it has 4 Se at 2.51 Å, where Ge had 4 Se at 2.36 Å. At a charge of 0, with one unpaired electron and 65% of the atoms' spin on three Se and one Sb, it has 4 Se at 2.59 Å, where Ge had 4 Se at 2.36 Å. At a charge of −1, it has 4 Se at 2.65 to 2.70 Å, where Ge had 4 Se at 2.36 Å, and lies 0.3 Å off the site.", "These energies put the crystal 7 meV per atom above its competing phases of other formulas, which is within the functional's error, so it is taken as level with them, which narrows the chemical potentials' range or fixes them.", "At a charge of 0 the defect can capture a hole from the valence-band top, which frees 1.14 eV. The atoms then move, by 3.2 amu^½ Å in mass-weighted distance, and give 0.30 eV to phonons, so the emission peaks at 0.84 eV. Of that relaxation, 0.07 eV is the correction for the cell's size, mostly for the ions' polarisation beyond it. The motion and its forces are only those within the cell. By the forces that set off that motion, the phonons' mean energy is 18 meV, and so the Huang–Rhys factor is 17. That makes the band 0.17 eV wide at half its height in the cold, and 0.30 eV at 300 K. The two states' parabolas cross 0.59 eV up, which is the classical barrier to capture without light. Any error in HSE06's gap passes into these energies. Stiff modes rule the phonons' mean energy, so the Huang–Rhys factor is a lower bound. In our tests in GaN, this method's emission peaks were 0.15 to 0.9 eV too low.", "The charge 0 is stable by only 0.10 eV, which is within this method's error, so it may not be stable at all. Only the nearest neighbours are listed, so longer bonds may be left out."], "on_the_method": {"known_error": "Twenty donors' levels were 0.15 eV from measured ones on average, but the seven deeper than 0.1 eV were 0.4 off and the worst 1.4; formation energies were 0.5 eV off for Schottky and Frenkel pairs, nearly all in halides, and a like calculation of neutral oxygen vacancies was 0.8 eV off."}}, "run_times": {"this_property": ["Our DFT code, r²SCAN single point (24 atoms, 36 k-points): 47 s on 4 vCPUs (AMD EPYC).", "Our DFT code, HSE06 single point with band energies (24 atoms, 45 k-points, bands at 2 k-points): 5.0 min on 32 vCPUs (AMD EPYC).", "Our DFT code, r²SCAN single point with band energies (24 atoms, 45 k-points, bands at 4 k-points): 56 s on 4 vCPUs (AMD EPYC).", "Our DFT code, r²SCAN DFPT Γ-point phonons, permittivity and Born charges with their ground state (24 atoms, 45 k-points, 288-point k-mesh for the field's response in a reduced basis): 59 min on 16 vCPUs (AMD EPYC).", "pydefect, finite-size charge corrections, 12 runs: 2 to 3 s each on 4 vCPUs (AMD EPYC), summing to 26 s.", "Its runs, timed or not, include those on the perfect crystal, and any on an element, but not those behind its hull of competing phases."]}}